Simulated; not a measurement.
{"formula": "HfRh6As4", "space_group": "P-6m2", "property": "optical response and colour of a metal", "method": {"name": "r²SCAN", "program": "dft", "known_error": "In our tests on 21 metals, its reflectance near 633 nm missed the measured one by 4 percentage points in the median, but by 19 to 28 in copper, TiN and AuAl₂, and in an earlier test by 38 in VN."}, "notes": ["The spectrum is that of independent particles, without local fields or spin–orbit coupling. The free electrons' damping isn't calculated, but taken as 0.1 eV. The transitions between bands are smeared by 0.1 eV, and their lifetimes, which would smooth peaks and dips, are left out.", "A reflectance is a flat surface's at normal incidence, and the colour is that of its mirror reflection in daylight. They and ε are means over polarisations. The film is free-standing and has that mean ε, and the sunlight is AM1.5G. The sphere is far smaller than the wavelength, and a value for a range is a mean over photon energy.", "The lowest plasmon is taken as the first energy at which ε₁ rises through zero with an ε₂ under 2, or under 5 if that zero is sharp. The strongest peak of energy loss can lie far higher. Over 8 eV ε₁ often grazes zero, so the plasmon can be many eV wide, and another zero could have counted. Its energy hasn't been tested against measurement."], "values": {"unscreened_plasma_energy_of_free_electrons_eV": 2.56, "least_unscreened_plasma_energy_over_polarisations_eV": 2.23, "polarisation_of_plasmon_and_onset": "along c", "lowest_plasmon_eV": 21.7, "interband_onset_eV": null, "reflectance_percent": {"450 nm": 48, "550 nm": 49, "633 nm": 49, "650 nm": 48}, "permittivity_at_633_nm": {"ε1": 12, "ε2": 20}, "interband_ε2": {"0.5 eV": 51, "0.75 eV": 33, "1 eV": 21, "1.25 eV": 21, "1.5 eV": 21, "2 eV": 21, "3 eV": 17, "5 eV": 10}, "colour_CIELAB": {"L*": 75, "a*": 1, "b*": 2, "C*": 2}, "sunlight_absorbed_by_an_opaque_piece_percent": 49, "daylight_through_a_10_nm_film_percent": 22, "width_of_hyperbolic_range_eV": 0.0, "absorption_of_a_small_sphere_in_water_um2_per_um3": {"400 to 700 nm": 11, "700 to 1350 nm": 4.7}, "mean_interband_ε2_from_800_to_2500_nm": 27}, "structure": {"cell": {"a": 7.265, "c": 3.673}, "sites": [["Hf", "1a", 0, 0, 0], ["Rh", "3j", 0.5322, 0.4678, 0], ["Rh", "3k", 0.1858, 0.8142, 0.5], ["As", "1c", "1/3", "2/3", 0], ["As", "3k", 0.811, 0.189, 0.5]], "relaxed_in": "r²SCAN", "starting_structure": "a calculated one, made by putting other elements into a structure from the Materials Project or the Crystallography Open Database and relaxing it with the learned potential PET-OMat"}, "ground_state": {"method": "r²SCAN", "program": "dft", "energy_above_hull_meV_per_atom": 79, "magnetic_order": "none"}, "notes_on_the_results": {"notes": ["The free electrons' plasma energy is 2.56 eV (2.2 across c and 3.1 along c). The plasmon is given for light polarised along c, where the crystal conducts best. That polarisation's ε₁ first rises through zero at 0.82 eV, but with an ε₂ of 19 that is too damped to count as a plasmon. The lowest zero that is sharp, or has little loss, is the plasmon at 21.70 eV.", "For light polarised along c, the ε₂ of the transitions between bands is already over 1 at 0.3 eV, the lowest energy that is looked at, so no onset is given. A clear window, in which it stays under 1 just above the plasmon, is looked for only where the plasmon lies under 5 eV.", "At 633 nm, depending on the polarisation, it reflects 50% across c and 48% along c, a contrast of 2 points.", "The absorption of a small sphere of it in water has no strong, clear peak between 0.5 and 5 eV, but rises to 46 μm² per μm³ by 5 eV. The sphere's plasmon needs ε₁ near −3.5 and a small ε₂.", "From 5.98 eV to 6.63 eV, ε₁ is negative for one polarisation and positive for another, and that is the widest of several such stretches. But to count as hyperbolic it has to be larger in size than ε₂ in both, and no such range is 0.05 eV wide. Within that stretch it comes nearest at 6.28 eV, where ε is −0.83 + 7.6i across c and 1.3 + 7.7i along c."]}, "run_times": {"this_property": ["r²SCAN single point with independent-particle optics (11 atoms, 432 k-points, 182 bands, k·p interpolation between the k-points): 2.2 min on 4 vCPUs (AMD EPYC)."]}}